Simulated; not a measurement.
{"formula": "Zn", "space_group": "P6_3/mmc", "property": "formation and cohesive energy", "units": {"cohesive energy": "eV per atom"}, "notes": ["The measured volume is a single paper's, mostly at room temperature, and other papers' can differ from it by 1 or 2%.", "These energies are for 0 K, without zero-point motion, and without spin–orbit coupling unless their method names it.", "The starting structure is a measured one from the Crystallography Open Database, with 2 atoms in the primitive cell.", "A method without structure_from relaxed the crystal itself. Its time sums all of its runs on this crystal, with any search of magnetic orders. A method with structure_from starts from that ground state, whose runs its time leaves out, and so does one with relaxed_again_from, which then relaxes the crystal by its own method. Runs on elements and free atoms, which many crystals share, are mostly left out too. Machines differ, so like runs' times can differ severalfold. K-points are counted before symmetry."], "calculated": {"meta-GGAs": [{"method": "r²SCAN", "program": "our DFT code", "values": {"cohesive energy": 1.47}, "volume_above_measured_percent": -5.8, "vCPU_hours": 0.09, "longest_run": "Our DFT code, r²SCAN relaxation (2 atoms, 3,610 k-points, 12 steps): 25 s on 4 vCPUs (AMD EPYC)"}, {"method": "r²SCAN", "program": "VASP 6.6.1", "values": {"cohesive energy": 1.46}, "volume_above_measured_percent": -4.6}, {"method": "r²SCAN+rVV10", "program": "our DFT code", "values": {"cohesive energy": 1.68}, "volume_above_measured_percent": -7.5, "vCPU_hours": 0.083, "longest_run": "Our DFT code, r²SCAN+rVV10 relaxation (2 atoms, 3,610 k-points, 10 steps): 20 s on 4 vCPUs (AMD EPYC)"}]}}